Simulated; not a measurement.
{"series": "Reduction of M(VI) with 2 × fluoride, at a net charge of 0, to M(V), with no proton", "what_changes": "the element M", "about": "These values are gathered from the members' own records, and the series may have further members that aren't given here. A pair of members is compared in the methods that have both. The methods disagree on it if two put it in opposite orders, each by more than any stated margin, and it's otherwise too close to tell if one is within that margin. Signs are counted likewise. A percentage is null where the mean size is within the margin. Agreement between methods doesn't show that they're right.", "quantities": [{"quantity": "standard potential against the hydrogen electrode, in V, with 12 outer waters", "methods_and_checks": ["Single points in def2-TZVPD and SMD water, with any CCSD(T) in a local approximation (DLPNO) and near its basis limit, on B3LYP-D4's structures and vibrations of the lowest forms that a learned potential proposed, at 25 °C. Any CCSD(T) has ωB97M-V's outer waters. All methods share their arrangements, which scatter by about 6 kJ/mol a solute, so small differences between members may be chance. Against 76 potentials that were measured, or follow from measured constants, ωB97M-V's values with 12 outer waters were 0.20 V off on average (34% of their mean size), with a mean error of +0.12. The other methods' average misses were: PBE0-D3(BJ) 0.19, r²SCAN-D4 0.31, CCSD(T) 0.08 (on 12). Between like-charged cases that differ only in the ion or the ligand, the 104 changes were off by 35% of their measured mean size, and 96% of the 83 of 0.2 V or more had the right sign. Within one oxidation state, the 46 changes were off by 14% of their measured mean size, and 100% of the 35 of 0.2 V or more had the right sign. The check of ωB97M-V, whose marks were 0.3 V, 50% and 85%, was passed."], "members": [{"member": "Mo", "note": "[MoO₂F₂(H₂O)₂] + e⁻ ⇌ [MoOF₂(OH)₂]⁻ + H₂O.", "ωB97M-V": 0.11, "PBE0-D3(BJ)": 0.18, "r²SCAN-D4": -0.3}, {"member": "W", "note": "[WO₂F₂(H₂O)₂] + e⁻ ⇌ [WOF₂(OH)₂]⁻ + H₂O.", "ωB97M-V": -0.66, "PBE0-D3(BJ)": -0.66, "r²SCAN-D4": -0.99}], "agreement": {"margin": 0.05, "all methods": {"on_each_member's_sign": {"agree": 1, "disagree": 1}, "on_each_pair's_order": {"agree": 1, "disagree": 0}}, "PBE0-D3(BJ) against ωB97M-V": {"on_each_member's_sign": {"agree": 2, "disagree": 0}, "on_each_pair's_order": {"agree": 1, "disagree": 0}, "mean_difference": 0.035, "mean_absolute_difference_as_percent_of_the_mean_size": 9.1, "mean_absolute_difference_in_changes_between_members_as_percent_of_their_mean_size": 9.1}, "r²SCAN-D4 against ωB97M-V": {"on_each_member's_sign": {"agree": 1, "disagree": 1}, "on_each_pair's_order": {"agree": 1, "disagree": 0}, "mean_difference": -0.37, "mean_absolute_difference_as_percent_of_the_mean_size": 96.1, "mean_absolute_difference_in_changes_between_members_as_percent_of_their_mean_size": 10.4}}}, {"quantity": "standard potential against the hydrogen electrode, in V, with no outer waters", "methods_and_checks": ["Single points in def2-TZVPD and SMD water, with any CCSD(T) in a local approximation (DLPNO) and near its basis limit, on B3LYP-D4's structures and vibrations of the lowest forms that a learned potential proposed, at 25 °C. Each species' form was chosen by ωB97M-V, allowing for outer waters, and so needn't be its lowest without them, or in another method. Against 76 potentials that were measured, or follow from measured constants, ωB97M-V's values with no outer waters were 0.47 V off on average (83% of their mean size), with a mean error of +0.43. The other methods' average misses were: PBE0-D3(BJ) 0.36, r²SCAN-D4 0.27, LC-ωPBE-D3(BJ) 0.44, CCSD(T) 0.29 (on 12). Between like-charged cases that differ only in the ion or the ligand, the 104 changes were off by 29% of their measured mean size, and 99% of the 83 of 0.2 V or more had the right sign. Within one oxidation state, the 46 changes were off by 18% of their measured mean size, and 100% of the 35 of 0.2 V or more had the right sign. The check of ωB97M-V, whose marks were 0.3 V, 50% and 85%, was missed."], "members": [{"member": "Mo", "note": "[MoO₂F₂(H₂O)₂] + e⁻ ⇌ [MoOF₂(OH)₂]⁻ + H₂O.", "ωB97M-V": 0.35, "PBE0-D3(BJ)": 0.14, "r²SCAN-D4": -0.22, "LC-ωPBE-D3(BJ)": 0.3}, {"member": "W", "note": "[WO₂F₂(H₂O)₂] + e⁻ ⇌ [WOF₂(OH)₂]⁻ + H₂O.", "ωB97M-V": -0.32, "PBE0-D3(BJ)": -0.51, "r²SCAN-D4": -0.81, "LC-ωPBE-D3(BJ)": -0.37}], "agreement": {"margin": 0.05, "all methods": {"on_each_member's_sign": {"agree": 1, "disagree": 1}, "on_each_pair's_order": {"agree": 1, "disagree": 0}}, "PBE0-D3(BJ) against ωB97M-V": {"on_each_member's_sign": {"agree": 2, "disagree": 0}, "on_each_pair's_order": {"agree": 1, "disagree": 0}, "mean_difference": -0.2, "mean_absolute_difference_as_percent_of_the_mean_size": 59.7, "mean_absolute_difference_in_changes_between_members_as_percent_of_their_mean_size": 3.0}, "r²SCAN-D4 against ωB97M-V": {"on_each_member's_sign": {"agree": 1, "disagree": 1}, "on_each_pair's_order": {"agree": 1, "disagree": 0}, "mean_difference": -0.53, "mean_absolute_difference_as_percent_of_the_mean_size": 158.2, "mean_absolute_difference_in_changes_between_members_as_percent_of_their_mean_size": 11.9}, "LC-ωPBE-D3(BJ) against ωB97M-V": {"on_each_member's_sign": {"agree": 2, "disagree": 0}, "on_each_pair's_order": {"agree": 1, "disagree": 0}, "mean_difference": -0.05, "mean_absolute_difference_as_percent_of_the_mean_size": 14.9, "mean_absolute_difference_in_changes_between_members_as_percent_of_their_mean_size": 0.0}}}]}